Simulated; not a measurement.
{"formula": "SbPF6", "space_group": "Pm", "property": "band gap under pressure", "method": {"name": "r²SCAN+rVV10, from cells of slightly less and more volume with the shape and atoms relaxed, at 0 K", "program": "dft", "known_error": "In our tests of r²SCAN on nine mostly stiff crystals without moments, the gap's dE/d ln V was on average 1.0 eV from the measured one and its dE/dP 7 meV per GPa, though a soft crystal's error per GPa can be many times that."}, "notes": ["Its molecules, chains or layers are only weakly bound to one another, so the modulus, and any slope per GPa, is rough.", "The slopes leave out spin–orbit coupling, which can change them.", "The remaining notes are on the crystal's structure and ground state.", "The gap of a halide in r²SCAN+rVV10 is typically 25 to 35% too narrow, by our tests."], "caution": "Some of these results are doubtful; see the notes after them.", "values": {"gap_slope_with_pressure_meV_per_GPa": 88.2, "gap_slope_with_log_volume_eV": -1.21, "least_direct_gap_slope_with_log_volume_eV": -0.28, "hydrostatic_bulk_modulus_GPa": 13.7}, "structure": {"cell": {"a": 4.428, "b": 7.92, "c": 4.208, "beta": 118.69}, "sites": [["Sb", "1a", 0, 0, 0], ["P", "1b", 0.4557, 0.5, 0.4587], ["F", "1a", 0.8952, 0, 0.4393], ["F", "1b", 0.794, 0.5, 0.4208], ["F", "2c", 0.2662, 0.3523, 0.1765], ["F", "2c", 0.6457, 0.1684, 0.8151]], "relaxed_in": "r²SCAN+rVV10", "starting_structure": "a calculated one from the Open Quantum Materials Database"}, "ground_state": {"method": "r²SCAN+rVV10", "program": "dft", "energy_above_hull_meV_per_atom": 54, "band_gap_eV": 5.09, "band_gap_with_spin_orbit_eV": 5.06, "magnetic_order": "none"}, "notes_on_the_results": {"notes": ["With 2% less and more volume (steps of 0.02 in ln V), and the shape and atoms relaxed, the pressure changes by +0.29 and −0.26 GPa, which is a bulk modulus of 13.7 GPa. Each 1% of volume changes a by 0.22%, b by 0.20% and c by 0.10%, and the angles too.", "The r²SCAN+rVV10 gap changes by +23 meV when squeezed and by −26 meV when stretched, so dE/d ln V is −1.21 eV and dE/dP is 88.2 meV per GPa.", "The least direct gap changes by +9 meV when squeezed and by −2 meV when stretched, so its dE/d ln V is −0.28 eV and its dE/dP is 20.8 meV per GPa. The two sides differ, so that slope is rough.", "A slope of under 1 eV in the volume is within the method's error, so even its sign is unsure.", "The remaining notes are on the crystal's structure and ground state.", "The crystal's relaxation moved far from the starting structure."]}, "run_times": {"this_property": ["r²SCAN+rVV10 relaxation in a fixed cell, 9 runs (8 atoms, 320 k-points): from 9 s (1 step) to 24 s (6 steps) on 16 vCPUs (AMD EPYC), summing to 2.7 min.", "r²SCAN+rVV10 single point with band energies, 3 runs (8 atoms, bands at 77 k-points): from 12 s (60 k-points) to 14 s (81 k-points) on 4 vCPUs (AMD EPYC), summing to 39 s.", "Together these used 45 vCPU-minutes."]}}